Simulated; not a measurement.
{"formula": "Cs3Er2NpS6", "space_group": "C2/m", "property": "magnetic ground state among collinear orders", "method": {"name": "r²SCAN+rVV10", "program": "Our DFT code, and our DFT code for spin–orbit coupling", "known_error": "On compounds of Ce, Yb and the actinides in our tests, it told rightly whether a magnet has a net moment or is an antiferromagnet in 29 of 41, and gave moments to 30 of 43 that have no magnetic order."}, "notes": ["The moments are spins alone, and a site's is that within a sphere whose radius is about 0.4 of its atom's shortest bond.", "The values with spin–orbit coupling rest on a further run, with no atom moved and the spins started along c. All the others leave it out. A small change in an actinide's spin doesn't show that the coupling matters little.", "Er is calculated as trivalent, with its 4f electrons held in the core, so their moment and levels are left out. Its PAW file is pslibrary's, regenerated with an added f projector that was set by agreement with VASP.", "A partly filled 5f shell has several states in r²SCAN, and a calculation can end in one that is up to 0.1 eV per atom above the lowest, with another gap and another ranking of the magnetic orders.", "The moments on neptunium are the spins alone, without the orbital moment, which opposes the spin and is usually as large or larger. The real moments on neptunium, and their order, may be quite different, or they may vanish.", "r²SCAN puts the filled 5f levels of neptunium too high and the empty ones too low, so the real gap may be much wider than r²SCAN's.", "With spin–orbit coupling a gap in r²SCAN+rVV10 is usually too narrow, so it needn't be nearer the real one than the gap without."], "caution": "Some of these results are doubtful; see the notes after them.", "values": {"magnetic_order_without_4f_moments": "antiferromagnetic", "kind_of_order_is_decided_in_this_method": true, "net_moment_without_4f_moments_μB_per_formula_unit": 0.0, "site_moments_without_4f_moments_μB": {"Np": [3.63, -3.63]}, "with_spin_orbit": {"sizes_of_spin_moments_without_4f_moments_μB": {"Np": 3.49}}, "without_it_on_the_same_k_points": {"sizes_of_spin_moments_without_4f_moments_μB": {"Np": 3.63}}, "list_of_orders": [{"order": "the ground state's order (spins opposed in 2/3 of the Np–Np pairs at 7.05 Å and none at 8.35 Å)", "energy_meV_per_magnetic_atom": -8.0}, {"order": "spins opposed in 2/3 of the Np–Np pairs at 7.05 Å and all at 8.35 Å", "energy_meV_per_magnetic_atom": -3.6}, {"order": "spins opposed in none of the Np–Np pairs at 7.05 Å and all at 8.35 Å", "energy_meV_per_magnetic_atom": -3.1}, {"order": "parallel spins", "energy_meV_per_magnetic_atom": 0}]}, "structure": {"cell": {"a": 7.054, "b": 12.217, "c": 8.347, "beta": 106.36}, "sites": [["Cs", "2a", 0, 0, 0], ["Cs", "4g", 0, 0.3343, 0], ["Er", "4h", 0, 0.1667, 0.5], ["Np", "2d", 0, 0.5, 0.5], ["S", "4i", 0.2179, 0, 0.6821], ["S", "8j", 0.2323, 0.3286, 0.6826]], "relaxed_in": "r²SCAN+rVV10", "starting_structure": "a calculated one from the Alexandria database"}, "ground_state": {"method": "r²SCAN+rVV10", "program": "Our DFT code, and our DFT code for spin–orbit coupling", "energy_above_hull_meV_per_atom": 6}, "notes_on_the_results": {"notes": ["By their coarse meshes of k-points, the list's energies can be several meV off.", "Spins are opposed in 2/3 of the Np–Np pairs at 7.05 Å and in none at 8.35 Å. The spins form alternating (010) layers, 6.1 Å apart. With its spins parallel, the net moment is 4.00 μB per formula unit, which counts the spin outside the spheres too.", "This is the lowest state found from six collinear starts. The list's distances and energies, per Np, are from rougher runs with fewer k-points, on the structure relaxed from parallel spins. With the full k-points, and relaxed only where that promised a gain, this state lies 12.6 meV per Np below parallel spins. Relaxing this order promised next to no gain, so its structure is the one to which the parallel start relaxed.", "The earlier builds can't add it with PAW files that hold 4f electrons in the core. The runs started from the ground state's moments, but not from its filling of the f orbitals, and may have ended in another. The two runs' gaps are 0.73 eV with the coupling and 0.96 eV without it, and the gap that is given adds that change to the ground state's own. The run with the coupling was started afresh, and also from the state without it. The starts ended within 0.1 meV per atom of each other, and the first is given. The spins' common axis was held where it started, and another may be lower in energy."]}}